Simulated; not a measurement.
{"formula": "Y4SbPS2", "space_group": "P2/m", "property": "Bader charges", "method": {"name": "r²SCAN, with Bader's analysis of the density", "program": "our DFT code", "known_error": "In our tests on over 100 crystals, our DFT code's and VASP's mean charges of an element differed by 0.01 e in the median, and by about 0.3 e at most, in perchlorates, where our DFT code's match a calculation with all the electrons."}, "notes": ["Sites are numbered by element in the order of the structure's list, and are given only where an element's atoms differ by 0.05 e or more.", "A Bader charge is not an oxidation state: in a salt it's usually smaller, and in an alloy it also counts how the atoms share the space.", "Our own script averages the atoms' charges, and gives any maximum of the density on a bond between two like atoms of a non-metal or metalloid to those atoms.", "Electrons between the atoms, as in an electride, count as an atom's unless the density has a maximum there.", "The values leave out spin–orbit coupling."], "structure": {"cell": {"a": 6.996, "b": 4.059, "c": 7.101, "beta": 109.48}, "sites": [["Y", "2m", 0.2496, 0, 0.7351], ["Y", "2n", 0.2618, 0.5, 0.2705], ["Sb", "1a", 0, 0, 0], ["P", "1f", 0, 0.5, 0.5], ["S", "1e", 0.5, 0.5, 0], ["S", "1g", 0.5, 0, 0.5]], "relaxed_in": "r²SCAN", "starting_structure": "a calculated one from the Alexandria database"}, "values": {"mean_charges_e": {"Y": 1.77, "Sb": -1.78, "P": -2.04, "S": -1.63}, "charges_of_unlike_sites_e": {"Y1": 1.8, "Y2": 1.74, "S1": -1.58, "S2": -1.69}, "mean_basin_volumes_Å3": {"Y": 15.7, "Sb": 37.7, "P": 31.5, "S": 29.0}}, "ground_state": {"method": "r²SCAN", "program": "our DFT code", "energy_above_hull_meV_per_atom": 65, "magnetic_order": "none"}, "run_times": {"this_property": ["Our DFT code, r²SCAN single point with Bader charges (8 atoms, 432 k-points): 15 s on 16 vCPUs (Intel Xeon)."]}}